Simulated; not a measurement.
{"what": "The passage of one CO molecule from the gas through monolayer h-BN with a 16-atom hole (four rings, fused as in pyrene) whose 10 rim atoms each carry one H.", "series": ["Gases through monolayer h-BN with a 16-atom hole (four rings, fused as in pyrene) whose 10 rim atoms each carry one H (the gas changes)", "CO through openings in monolayer h-BN (the opening changes)", "CO through sheets with a 16-atom hole (four rings, fused as in pyrene) whose 10 rim atoms each carry one H (the sheet changes)"], "method": "Plane-wave PAW DFT in VASP 6.6.1, with Gaussian smearing of 0.01 eV, and a correction of the energy for the cell's dipole. Structures, and every value that names no other method, are from r²SCAN+rVV10 on Γ alone, at its own lattice constant. Structures, paths and vibrations are on quicker settings (450 eV, coarser grids and softer datasets), and the values under energies are single points at 500 eV. At each minimum and top the next lower total moment was tried too. So was the next higher, if the free guest and the empty sheet have that much, if moments were opposed, or if the gap for turning a spin was under 1.2 eV. Where a low-lying state had two or more unpaired electrons on separate atoms, one start with those opposed was tried as well. The values of HSE06+D3(BJ), rev-vdW-DF2, RPBE+D3(0) are single points at those structures, from r²SCAN+rVV10's lowest spin state and any of another total within 0.4 eV, and not their own minima or saddles. D3 is added by the library dftd3, with no three-body term. The periodic cell is neutral, with one guest, and the sheet free-standing, with no substrate or field. Spin is collinear, with no spin–orbit coupling. Energies are static, with no zero-point or thermal terms, except where they say so.", "search": "The learned potential PET-MAD-S 1.6 proposed the structures. It relaxed the gas from 36 random places and turns within the sheet, each at a fixed height and within 4.2 Å of the defect's middle, and from ten above it. From 3 of the lowest of those in which the gas and the sheet stayed whole, it pulled the gas out to both sides, which gave 3 whole ways through. r²SCAN+rVV10 followed the lowest 2 unlike ones from end to end, by our own optimiser: each image was relaxed across the path, with a spring to its proposed place, and the saddles of any highest humps were then converged with no spring. A saddle's order was tested only in the gas's own vibrations. Minima were relaxed in r²SCAN+rVV10 with every atom free and the cell fixed. No way was tried on which the gas comes out in pieces or changes atoms with the sheet, and reactions weren't searched for, so a lower route or minimum may exist.", "lab_check": "This kind missed four of its five marks against measurements, in r²SCAN+rVV10, one of them only for want of two rates. The barriers out of bilayer silica's cage for Ar, Kr and Xe are 1% under, 11% over and 22% over those that we infer from release temperatures on Ru (Zhong et al., Adv. Funct. Mater. 29, 1806583), so their rise from Ar to Xe is 57% too steep. Ten wells on graphene are 19% deeper in all than values scaled from graphite's, and neon's twice as deep. Three wells' heights are within 4%. Of twelve measured limits on rates through perfect sheets, ten are met, and for two we have no rate. We found no measured barrier for a known vacancy, boundary or hole, so those are unchecked.", "known_errors": "The search can miss a lower path or minimum. Eight random cases were searched again, harder and from another seed: seven gave the same within 2 meV, and one a top 16% higher. In cells 1.8 times as large, three cases on graphene and h-BN had tops and wells within 7%. The other functionals are at the main one's lattice constant, so part of their spread is strain. In graphene and h-BN, RPBE gains about 0.8 eV for each Å by which the sheet's bonds lengthen in all, which can be most of a low barrier, and rev-vdW-DF2 a third of that. On the chalcogenides that turns the relaxations' noise into up to 0.01 eV, or all of helium's well. ", "definitions": "Energies count from the free, relaxed gas and the empty sheet, unless they say otherwise. The path runs from above the sheet to below it. A height is that of the gas's centre of mass over the sheet's middle plane, as that lies about the opening. A well is a minimum in which the gas is whole, and none of its atoms lies within 1.2 times their covalent radii's sum of one of the sheet's. A minimum that fails that test counts as bonded, but for a noble gas's. The energy that is simply called the well's is that of the lowest before the path's first hump, or where the faces are alike or, as here, a flat sheet buckles by under 0.3 Å, of any deeper one after its last, whose mirror image would come first. One within the opening is any between the first and last humps, and can lie outside the sheet. The contacts are the shortest, and the tightest for the atoms' covalent radii, and needn't be whole shells. An element's widening is the mean move, away from the gas and within the sheet's plane, of its atom that is nearest to the gas and any up to 0.3 Å further. A tilt is the angle of the line from its O to its C from the upward normal.", "empty_sheet": {"cell": "B56N56H10", "lattice_constant_A": 2.498, "faces_are_alike": false, "widest_straight_channel_radius_to_the_nuclei_A": 2.97, "buckling_A": 0.24, "cell_moment_muB": 0, "gap_between_the_cells_levels_at_Γ_eV": {"r²SCAN+rVV10": 5.06, "HSE06+D3(BJ)": 5.79}, "about": "This is the lowest form that was found from starts near the plain cut. One whose atoms have hopped to other sites could be lower.", "largest_move_as_the_opening_relaxed_A": 0.46}, "free_gas": {"bonds_A": ["O–C 1.135"], "moment_muB": 0}, "outcome": "In r²SCAN+rVV10 the top lies under the free gas, so it's a barrier only to a molecule that has settled in a well.", "energies": {"top_over_the_free_gas_eV": {"r²SCAN+rVV10": -0.109, "HSE06+D3(BJ)": -0.082, "rev-vdW-DF2": -0.134, "RPBE+D3(0)": -0.225}, "well_over_the_free_gas_eV": {"r²SCAN+rVV10": -0.142, "HSE06+D3(BJ)": -0.129, "rev-vdW-DF2": -0.149, "RPBE+D3(0)": -0.218}, "top_over_the_well_eV": {"r²SCAN+rVV10": 0.033, "HSE06+D3(BJ)": 0.047, "rev-vdW-DF2": 0.015, "RPBE+D3(0)": -0.007}}, "agreement": {"top_over_the_free_gas": "The 4 functionals span 0.14 eV (131% of r²SCAN+rVV10's value), and agree on the sign.", "well_over_the_free_gas": "The 4 functionals span 0.089 eV (63% of r²SCAN+rVV10's value), and agree on the sign.", "note": "At the top the sheet's bonds are 0.16 Å longer in all than when it is empty. By a fit across our cases, that alone lowers RPBE+D3(0)'s value by about 0.1 eV, as the sheet isn't at its own lattice constant, so the spread here isn't that of the fully relaxed methods."}, "the_gas's_vibrations_per_cm": {"about": "Harmonic, with the sheet held still, and negative where imaginary. Those under about 100 are within the noise.", "free": [2191], "at_the_top": [-36, 18, 43, 50, 2183], "along_the_path": -73}, "what_zero_point_energy_would_add_to_the_top_eV": 0.012, "well_before_the_top": {"height_A": 0.83, "from_the_axis_A": 0.8, "tilt_degrees": 127, "own_bonds_A": ["O–C 1.135"], "closest_contacts_A": ["C to H 2.65", "C to H 2.65", "O to H 2.57", "O to H 2.81", "O to H 2.88", "C to H 3.00"], "bader_charge_e": 0.0, "largest_move_of_a_sheet_atom_A": 0.53, "cell_moment_muB": 0, "gap_between_the_cells_levels_at_Γ_eV": {"r²SCAN+rVV10": 3.65, "HSE06+D3(BJ)": 4.77}}, "top_of_the_path": {"height_A": 0.31, "from_the_axis_A": 0.79, "tilt_degrees": 33, "own_bonds_A": ["O–C 1.136"], "closest_contacts_A": ["O to H 2.55", "O to H 2.65", "C to H 2.78", "C to H 2.88", "O to H 2.90", "C to H 3.02"], "bader_charge_e": 0.0, "widening_A": {"H": 0.01}, "largest_move_of_a_sheet_atom_A": 0.65, "cell_moment_muB": 0, "gap_between_the_cells_levels_at_Γ_eV": {"r²SCAN+rVV10": 3.7, "HSE06+D3(BJ)": 4.81}, "energy_of_deforming_the_sheet_alone_eV": 0.02}, "path": {"about": "In r²SCAN+rVV10 on the quicker settings, with the smearing's entropy. Here energies count from the first image, in which the gas is already near the sheet, at about -0.03 eV from the free gas. The images include the saddles that were climbed. The others are only roughly relaxed, on springs, and can lie a few per cent over those. Of two humps that mirror each other only one was climbed.", "images_height_A": [3.48, 2.94, 2.4, 1.89, 1.53, 1.19, 0.96, 0.5, 0.31, -0.31, -0.61, -1.12, -1.65, -2.0, -2.52, -3.06, -3.58], "images_eV": [0.0, -0.03, -0.05, -0.06, -0.07, -0.08, -0.09, -0.09, -0.09, -0.08, -0.11, -0.12, -0.1, -0.07, -0.05, -0.03, -0.01], "images_tilt_degrees": [86, 86, 84, 81, 61, 39, 14, 1, 33, 30, 50, 51, 49, 55, 53, 54, 60], "saddles": [{"height_A": 0.31, "eV": -0.09}]}, "structures": {"about": "Cartesian positions in Å, from r²SCAN+rVV10, of the guest and then of 30 of the sheet's atoms about its way.", "cell": [[19.986, 0.0, 0.0], [-9.993, 17.309, 0.0], [0.0, 0.0, 14.0]], "empty": ["B -3.12 4.69 -0.12", "N -1.87 4.02 -0.13", "B 1.87 -3.99 0.07", "B -0.62 4.70 -0.08", "N 0.62 4.01 -0.06", "B 4.39 0.38 0.07", "B 3.15 2.53 0.04", "N 4.39 1.81 0.06", "B 1.87 4.68 -0.01", "N 3.13 3.95 0.02", "B -5.62 0.36 -0.08", "N -4.41 -0.39 -0.07", "B -3.12 -3.96 0.03", "N -1.86 -4.69 0.05", "B -4.38 -1.81 -0.02", "N -3.16 -2.55 0.01", "B -4.40 2.54 -0.15", "N -4.38 3.96 -0.14", "B -0.61 -3.99 0.06", "N 0.63 -4.70 0.06", "H -0.56 -2.80 0.08", "H -2.29 -2.05 0.00", "H -3.54 0.11 -0.08", "H -3.37 1.94 -0.19", "H -1.87 3.01 -0.14", "H 0.63 3.00 -0.07", "H 2.14 1.89 0.06", "H 3.33 -0.18 0.09", "H 3.55 -2.05 0.09", "H 1.82 -2.79 0.09"], "well_before_the_top": ["O -0.83 -0.04 1.12", "C -0.59 0.83 0.43", "B -3.12 4.69 -0.17", "N -1.87 4.02 -0.32", "B 1.87 -3.99 0.16", "B -0.62 4.71 -0.33", "N 0.62 4.02 -0.40", "B 4.39 0.38 -0.22", "B 3.15 2.53 -0.31", "N 4.39 1.81 -0.24", "B 1.87 4.69 -0.32", "N 3.13 3.96 -0.29", "B -5.62 0.36 0.25", "N -4.42 -0.39 0.39", "B -3.12 -3.97 0.31", "N -1.86 -4.69 0.27", "B -4.39 -1.82 0.37", "N -3.17 -2.55 0.42", "B -4.40 2.54 0.05", "N -4.37 3.96 -0.06", "B -0.61 -3.99 0.27", "N 0.63 -4.71 0.20", "H -0.57 -2.80 0.31", "H -2.30 -2.06 0.50", "H -3.55 0.11 0.45", "H -3.36 1.94 0.06", "H -1.86 3.01 -0.37", "H 0.62 3.01 -0.45", "H 2.15 1.89 -0.38", "H 3.33 -0.18 -0.27", "H 3.55 -2.05 -0.04", "H 1.82 -2.80 0.20"], "top_of_the_path": ["O -0.50 0.78 -0.10", "C -0.69 0.19 0.85", "B -3.12 4.69 -0.23", "N -1.87 4.02 -0.39", "B 1.87 -3.99 0.24", "B -0.62 4.71 -0.39", "N 0.62 4.03 -0.48", "B 4.39 0.38 -0.29", "B 3.16 2.53 -0.40", "N 4.39 1.81 -0.32", "B 1.88 4.69 -0.38", "N 3.14 3.96 -0.37", "B -5.62 0.36 0.26", "N -4.43 -0.39 0.44", "B -3.13 -3.97 0.41", "N -1.86 -4.69 0.37", "B -4.39 -1.82 0.44", "N -3.18 -2.56 0.54", "B -4.39 2.54 0.02", "N -4.37 3.96 -0.10", "B -0.61 -4.00 0.38", "N 0.63 -4.71 0.29", "H -0.57 -2.81 0.45", "H -2.31 -2.06 0.64", "H -3.56 0.12 0.51", "H -3.36 1.94 0.04", "H -1.87 3.02 -0.45", "H 0.63 3.02 -0.56", "H 2.15 1.90 -0.49", "H 3.34 -0.18 -0.35", "H 3.54 -2.05 -0.04", "H 1.82 -2.80 0.30"]}, "run_times": ["r²SCAN+rVV10 relaxations of the perfect sheet's unit in VASP, at eight lattice constants (2 atoms): 412 s on 8 vCPUs (AMD EPYC).", "starting structures, relaxed by the learned potential PET-MAD-S 1.6, 2 runs (122 atoms): 122 to 554 s each on 4 vCPUs (AMD EPYC).", "r²SCAN+rVV10 relaxation in VASP, with any trials of other spin states, 10 runs (122 to 124 atoms): 672 to 11,182 s each on 16 vCPUs (AMD EPYC, Intel Xeon).", "r²SCAN+rVV10 relaxation in VASP, with any trials of other spin states (2 atoms): 258 s on 8 vCPUs (AMD EPYC).", "a search for resting places and paths, by the learned potential PET-MAD-S 1.6 (124 atoms): 854 s on 8 vCPUs (AMD EPYC).", "r²SCAN+rVV10 relaxation of one image across its path, in VASP, 34 runs (124 atoms): 469 to 1,047 s each on 16 vCPUs (AMD EPYC, Intel Xeon).", "r²SCAN+rVV10 search for a saddle in VASP, with the guest's vibrations and any trials of other spin states there (124 atoms): 9,152 s on 16 vCPUs (AMD EPYC).", "single points in VASP, with any trials of other spin states, by r²SCAN+rVV10, rev-vdW-DF2, RPBE+D3(0), 3 runs (122 to 124 atoms): 1,448 to 2,032 s each on 16 vCPUs (AMD EPYC).", "single points in VASP, with any trials of other spin states, by r²SCAN+rVV10, HSE06+D3(BJ), 3 runs (122 to 124 atoms): 1,031 to 1,648 s each on 32 vCPUs (AMD EPYC).", "single points in VASP, with any trials of other spin states, by r²SCAN+rVV10 (122 atoms): 802 s on 16 vCPUs (Intel Xeon).", "the guest's vibrations by finite differences, in r²SCAN+rVV10, in VASP (2 atoms): 657 s on 8 vCPUs (AMD EPYC).", "single points in VASP, with any trials of other spin states, by r²SCAN+rVV10, rev-vdW-DF2, RPBE+D3(0) (2 atoms): 285 s on 8 vCPUs (AMD EPYC).", "single points in VASP, with any trials of other spin states, by r²SCAN+rVV10, HSE06+D3(BJ) (2 atoms): 202 s on 8 vCPUs (AMD EPYC).", "single points in VASP, with any trials of other spin states, by r²SCAN+rVV10 (2 atoms): 113 s on 8 vCPUs (AMD EPYC)."]}